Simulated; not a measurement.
{"formula": "K2Na3TlBr6", "space_group": "C2/m", "property": "refractive index and optical absorption", "method": {"name": "r²SCAN with spin–orbit coupling, by independent particles, with the shift that would give HSE06's gap without the coupling, and without excitons, local fields or phonons", "program": "dft", "known_error": "In our tests it missed 15 measured gaps of compounds of Tl, Pb or Bi by 0.4 eV on average, mostly too low, and eight refractive indices were 4% too high."}, "notes": ["Each transition is smeared by 0.1 eV, which limits how well an onset is placed.", "In our tests on five halides of Tl or Pb, HSE06's gap with the coupling was 0.4 to 1.0 eV narrower than the measured one.", "The remaining notes are on the crystal's structure and ground state.", "Without spin–orbit coupling, the gap in r²SCAN+rVV10 of a halide of Tl or Pb is typically about 10% too narrow.", "With spin–orbit coupling a gap in r²SCAN+rVV10 is usually too narrow, so it needn't be nearer the real one than the gap without."], "values": {"refractive_index_at_long_wavelengths": 1.78, "electronic_permittivity": 3.16, "refractive_index_at_589_nm": 1.82, "refractive_index_at_589_nm_by_polarisation": {"along b": 1.81, "at 52° from a": 1.82, "at 37° from c": 1.84}, "birefringence_at_long_wavelengths": 0.028, "birefringence_at_589_nm": 0.033, "abbe_number": 23, "onset_of_direct_absorption_at_1_per_μm_eV": 4.24, "onset_above_band_gap_eV": 0.16, "onset_of_direct_absorption_at_10_per_μm_eV": 4.49, "direct_absorption_at_589_nm_per_μm": 0, "efficiency_of_an_ideal_solar_cell_0.5_μm_thick_by_direct_absorption_percent": 0.0}, "structure": {"cell": {"a": 19.345, "b": 4.361, "c": 8.908, "beta": 104.99}, "sites": [["K", "4i", 0.3344, 0, 0.1706], ["Na", "2a", 0, 0, 0], ["Na", "4i", 0.3336, 0, 0.6698], ["Tl", "2c", 0, 0, 0.5], ["Br", "4i", 0.1613, 0, 0.0955], ["Br", "4i", 0.174, 0, 0.5665], ["Br", "4i", 0.4932, 0, 0.7701]], "relaxed_in": "r²SCAN+rVV10", "starting_structure": "a calculated one from the Alexandria database"}, "ground_state": {"method": "r²SCAN+rVV10", "program": "dft", "energy_above_hull_meV_per_atom": 19, "magnetic_order": "none"}, "notes_on_the_results": {"notes": ["Every transition is moved up by 0.42 eV, which without the coupling would make the least direct gap 4.61 eV, as in HSE06. The coupling narrows r²SCAN's least direct gap by 0.37 eV, to 3.82 eV, which the shift makes 4.24 eV. It narrows r²SCAN's band gap by 0.28 eV, and the same change turns the 4.35 eV in HSE06 into 4.08 eV.", "The polarisations' onsets lie close together: their spread, from where one reaches 1 per μm to where all do, is 0.06 eV.", "Up to 11 eV, the mean ε₂, smoothed by 0.1 eV, has peaks of 1.8 at 4.7 eV, 3.1 at 5.6 eV, 2.9 at 6.4 eV and 3.9 at 8.4 eV.", "Without the coupling, by the same functional and shift, absorption would reach 1 per μm at 4.61 eV, which is 0.26 eV above its band gap of 4.35 eV; the spread between polarisations would be 0.09 eV; the index at 589 nm would be 1.81; the Abbe number would be 25.6; a film's efficiency would be 0.0%."]}, "run_times": {"this_property": ["r²SCAN single point, 2 runs (12 atoms): 6 s (24 k-points) and 18 s (120 k-points) on 4 vCPUs (Intel Xeon).", "r²SCAN single point with band energies (12 atoms, 24 k-points, bands at 66 k-points): 5 s on 16 vCPUs (AMD EPYC).", "r²SCAN single point with band energies, 2 runs (12 atoms, 24 k-points): 12 s (bands at 36 k-points) and 12 s (bands at 15 k-points) on 4 vCPUs (Intel Xeon).", "HSE06 single point with band energies (12 atoms, 15 k-points, bands at 7 k-points): 7 s on 16 vCPUs (AMD EPYC).", "r²SCAN+SOC single point with band energies (12 atoms, 24 k-points, with a search for the band edges over many further k-points): 5 s on 16 vCPUs (AMD EPYC).", "r²SCAN+SOC single point with independent-particle optics (12 atoms, 36 k-points, 972-point k-mesh for the optics, 228 bands): 2.9 min on 16 vCPUs (AMD EPYC).", "r²SCAN single point with independent-particle optics (12 atoms, 36 k-points, 972-point k-mesh for the optics, 114 bands): 24 s on 16 vCPUs (AMD EPYC).", "r²SCAN single point with independent-particle optics (12 atoms, 60 k-points, 30-point k-mesh for the optics, 114 bands, k·p interpolation between the k-points): 56 s on 4 vCPUs (Intel Xeon).", "Together these used 64 vCPU-minutes."]}}